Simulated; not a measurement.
{"formula": "Ti6NbIr5", "space_group": "Immm", "property": "electric field gradients and quadrupole couplings", "method": {"name": "r²SCAN", "program": "dft", "known_error": "These runs use's own PAW data, which differ from the ground state's."}, "notes": ["The gradients are for atoms at rest. Vzz is the tensor's principal value of largest size. A coupling is the size of eQVzz/h, for the isotope's tabulated quadrupole moment Q (Stone, IAEA, INDC(NDS)-0833, 2021). A site's number counts its element's sites in the structure's order.", "Spin–orbit coupling is left out, which can move the gradients at and beside Ir. In our tests it moved some heavy elements' by next to nothing, and Bi's in Bi₂Se₃ by over half."], "caution": "Some of these results are doubtful; see the notes after them.", "values": {"sites": {"Ti1": {"Vzz_1e21_V_per_m2": -0.62, "asymmetry": 0.62, "isotope": "49Ti", "quadrupole_coupling_size_MHz": 3.7, "highest_NQR_line_MHz": 0.76}, "Ti2": {"Vzz_1e21_V_per_m2": 0.45, "asymmetry": 0.82, "isotope": "49Ti", "quadrupole_coupling_size_MHz": 2.71, "highest_NQR_line_MHz": 0.539}, "Nb": {"Vzz_1e21_V_per_m2": 2.46, "asymmetry": 0.72, "isotope": "93Nb", "quadrupole_coupling_size_MHz": 19.1, "highest_NQR_line_MHz": 3.04}, "Ir1": {"Vzz_1e21_V_per_m2": -17.2, "asymmetry": 0.09, "Vzz_axis": "along b", "isotope": "191Ir", "quadrupole_coupling_size_MHz": 339, "highest_NQR_line_MHz": 170}, "Ir2": {"Vzz_1e21_V_per_m2": 17.0, "asymmetry": 0.02, "Vzz_axis": "along b", "isotope": "191Ir", "quadrupole_coupling_size_MHz": 335, "highest_NQR_line_MHz": 167}, "Ir3": {"Vzz_1e21_V_per_m2": 8.34, "asymmetry": 0.03, "Vzz_axis": "along b", "isotope": "191Ir", "quadrupole_coupling_size_MHz": 164, "highest_NQR_line_MHz": 82.3}}}, "structure": {"cell": {"a": 4.321, "b": 6.446, "c": 12.98}, "sites": [["Ti", "4g", 0, 0.2472, 0], ["Ti", "8l", 0, 0.2524, 0.3331], ["Nb", "2b", 0, 0.5, 0.5], ["Ir", "2c", 0.5, 0.5, 0], ["Ir", "4i", 0, 0, 0.1728], ["Ir", "4j", 0.5, 0, 0.3364]], "relaxed_in": "r²SCAN", "starting_structure": "a guess, made by putting other elements into another crystal's structure, and relaxing or resizing it with learned potentials"}, "ground_state": {"method": "r²SCAN", "program": "dft", "energy_above_hull_meV_per_atom": 0, "magnetic_order": "none"}, "notes_on_the_results": {"notes": ["By Löwdin's projections in the DFT code, Ir1's d orbitals hold 7.95 electrons, and dxy + dx²−y² − (dxz + dyz)/2 − dz² is −0.02, with z along the axis of Vzz; Ir2's d orbitals hold 7.98 electrons, and dxy + dx²−y² − (dxz + dyz)/2 − dz² is −0.06, with z along the axis of Vzz; Ir3's d orbitals hold 8.02 electrons, and dxy + dx²−y² − (dxz + dyz)/2 − dz² is −0.09, with z along the axis of Vzz. These counts move charge from anions to cations, so they compare only between sites with like neighbours, and to about 0.03 electron. A positive imbalance makes Vzz more positive, but uneven p orbitals, which aren't counted, often outweigh it.", "The gradient at Ir1, Ir2 and Ir3 is less sure than the known error says.", "At Ti1, Ti2 and Nb, a coarser mesh of k-points may change the gradient by up to a quarter, or by 0.04 × 10²¹ V/m² where it is small.", "Where the asymmetry is near 1, Vzz's sign and axis say little.", "The remaining notes are on the crystal's structure and ground state.", "Learned potentials relaxed some other structures of this formula and put them higher, and DFT didn't calculate them, so one may still be lower."]}, "run_times": {"this_property": ["r²SCAN single point with electric field gradients (12 atoms, 1,024 k-points): 69 s on 4 vCPUs (Intel Xeon).", "r²SCAN single point with electric field gradients on a coarser k-mesh as a check (12 atoms, 480 k-points): 84 s on 4 vCPUs (Intel Xeon).", "r²SCAN single point (12 atoms, 480 k-points): 77 s on 4 vCPUs (AMD EPYC).", "Together these used 15 vCPU-minutes."]}}